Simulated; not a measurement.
{"material": "amorphous SiO₂/largely crystalline HfO₂ with an oxide layer of 50% Tm and 50% Zr", "family": "dipole layers between amorphous silica and largely crystalline hafnia", "design": {"dopant": "Tm", "codopant": "Zr", "share": 50}, "added_cations_1e14_per_cm2": {"Tm": 3.63, "Zr": 3.63}, "method": "Learned potentials made this structure. NEP89 quenched the two films, and PET-MAD relaxed them, and then, with every mass set to 25 u, melted the middle of the stack at 5000 K, held it at 3200 K for 4.5 ps, cooled it to 1400 K in 9 ps and then to 100 K, and relaxed it. r²SCAN in our DFT code at 500 eV (PAW, Γ point, dipole correction) then relaxed it for up to 12 steps, towards 0.12 eV/Å. Atoms tagged 0 stayed where the potentials put them, and those tagged 2 moved as one body. The undoped stacks' and crystalline oxides' values were calculated beforehand in our DFT code, with the same PAW files. A threshold shift is the vacuum step of a blank, which is the same stack with a layer of HfO₂, less this stack's. The learned potential is poor for open 4f shells, so it melted Lu in place of Tm, and only the DFT relaxation tells the two apart. There Tm is trivalent, with its 4f electrons held in the core, so their levels are left out of the gap.", "check_against_measurements": "This method missed its check: for six elements, differences between mean shifts were 0.32 V off, where 0.25 was allowed and predicting no change gives 0.44. That supports a large change's direction, and not its size. The other quantities are unchecked. No measured shift was compared for Tm. No measured shift was compared for Zr.", "limits": "There is no silicon channel, gate metal or fixed charge, and the layer was put at the interface by hand. The potentials have no explicit long-range electrostatics. PET-MAD's energies favour large dipoles more than r²SCAN's do, so it probably exaggerates differences between layers. The slab's free faces can set its gap. The melt's height is fixed by an assumed volume for each oxide, which the added thickness mostly repeats.", "note": "This is one small glass. Its step scatters from glass to glass by 0.6 to 1.2 V, depending on the layer, so only the mean of many is a prediction. A state's shares are as our DFT code divides it among the atoms, and another division would give other shares.", "caution": "Some of these results are doubtful; see the notes after them.", "zero_of_the_shifts": "The blank only adds HfO₂ to HfO₂, which should shift nothing, yet its vacuum step lies 0.26 ± 0.05 V from that of the stack with no layer, for an unknown cause. So the zero of these shifts is unsure by about that much, and those from the blank were mostly more negative than the measured ones. This layer's mean shift is negative from the blank and positive from the stack with no layer, so the calculation doesn't show which way it moves a threshold.", "threshold_shift_of_all_cells_V": {"mean": -0.135, "standard_error": 0.071, "cells": 128, "mean_from_the_stack_with_no_layer": 0.13}, "r2SCAN": {"vacuum_step_hafnia_less_silica_eV": -0.881, "slab_gap_eV": 3.801, "highest_filled_state_shares": {"O": 0.94, "Si": 0.0, "Hf": 0.04, "Zr": 0.0, "Tm": 0.01}, "lowest_empty_state_shares": {"O": 0.42, "Si": 0.0, "Hf": 0.57, "Zr": 0.0, "Tm": 0.0}, "threshold_shift_V": -0.794, "largest_force_left_eV_per_angstrom": 0.089, "dopants": {"Tm": {"effective_coordination_number": 5.79, "oxygen_bond_angstrom": 2.244, "share_of_its_oxygens_on_Si": 0.38, "share_of_its_oxygens_on_Hf": 0.52}, "Zr": {"effective_coordination_number": 5.35, "oxygen_bond_angstrom": 2.089, "share_of_its_oxygens_on_Si": 0.37, "share_of_its_oxygens_on_Hf": 0.42}}, "Si_O_Si_bridges": 42, "oxygens_on_one_Si": 12, "O_O_bonds": 0}, "structure_from_the_learned_potentials": {"cell_angstrom": [10.5, 10.5, 29.0], "elements": "O O O Si O O O Si Si Si O O O O Si O O O O O O O O O O Si Si O O O Si Si O Si O O Si O O O Si Si Si O Si O O Si O O O O O O O O Si O Si O O Si Si O Si O Si Si O Si O O O Hf O O Hf O O Hf O O O Hf O O Hf Hf Hf O O Hf Hf O O O Hf Hf O O O O O O O Hf O Hf Hf Hf O O O O O O O Hf O O Hf O O Hf O Hf O O O Hf Hf O Hf O O O O O O O O Hf Hf O Zr O O Tm Zr O O O Zr O Tm O Tm O O O Zr Tm O O O O", "tags": "1001110110101101100000101001101011100010000010100111001000101100001101112212211111121222211122112122221221111212122211112211211111112121122221211111111111111111111111", "positions_angstrom": [[9.178, 8.869, 11.566], [8.244, 7.063, 5.097], [1.873, 1.411, 6.916], [9.756, 5.371, 13.831], [9.902, 6.476, 12.595], [5.069, 6.083, 10.525], [1.326, 9.439, 7.185], [6.689, 6.006, 10.656], [9.751, 2.716, 9.536], [7.905, 9.722, 8.392], [2.08, 3.511, 12.881], [9.821, 8.393, 6.375], [6.903, 9.846, 12.347], [5.669, 4.386, 17.679], [4.308, 3.884, 6.305], [7.833, 2.562, 19.113], [1.536, 1.267, 14.144], [9.495, 9.501, 8.722], [7.973, 9.884, 5.181], [5.726, 4.216, 5.582], [7.394, 2.097, 5.449], [3.8, 10.243, 7.41], [2.646, 0.039, 12.133], [7.485, 3.846, 7.498], [7.326, 5.879, 9.189], [7.238, 3.66, 5.886], [0.405, 1.994, 6.665], [0.38, 2.327, 10.562], [5.831, 3.063, 9.932], [1.698, 5.361, 7.652], [2.67, 0.153, 13.786], [2.68, 9.256, 8.033], [3.47, 3.843, 10.565], [3.669, 6.67, 11.046], [8.293, 2.323, 10.267], [7.784, 0.582, 7.511], [1.443, 4.853, 6.121], [3.001, 4.612, 5.611], [2.462, 6.286, 10.055], [8.394, 4.509, 5.107], [8.338, 4.94, 8.356], [3.43, 1.327, 7.306], [1.965, 6.646, 8.591], [0.536, 7.417, 8.648], [7.577, 8.916, 11.263], [4.382, 4.26, 7.909], [9.464, 4.313, 9.32], [0.031, 8.687, 7.778], [7.431, 8.528, 7.354], [2.334, 9.591, 9.63], [3.711, 8.238, 11.388], [7.392, 2.352, 15.271], [0.649, 3.451, 6.028], [0.347, 5.81, 5.318], [7.106, 7.365, 11.38], [4.195, 2.248, 6.218], [9.213, 5.822, 5.633], [9.158, 5.789, 7.26], [3.348, 4.179, 12.15], [9.852, 1.128, 5.785], [1.363, 3.142, 16.023], [2.412, 9.226, 11.211], [8.248, 0.815, 5.958], [3.086, 7.684, 7.972], [8.273, 8.459, 5.938], [10.147, 2.132, 8.061], [10.193, 8.091, 12.552], [4.368, 3.322, 9.288], [3.798, 1.894, 8.778], [7.036, 3.049, 11.013], [10.175, 8.645, 14.081], [7.179, 9.558, 9.809], [9.234, 1.024, 21.627], [5.311, 9.861, 22.328], [9.133, 7.386, 16.705], [4.037, 2.718, 23.526], [5.51, 6.181, 22.016], [8.111, 5.209, 18.751], [9.65, 7.866, 21.225], [9.512, 3.655, 19.013], [2.479, 9.174, 14.398], [6.42, 7.076, 17.539], [8.338, 5.512, 14.6], [2.93, 7.744, 23.272], [1.138, 10.14, 16.979], [1.142, 4.394, 21.833], [5.404, 2.648, 21.985], [7.864, 0.981, 23.164], [0.473, 6.39, 21.815], [8.935, 10.447, 16.641], [0.661, 4.858, 18.738], [6.515, 7.89, 19.335], [2.69, 4.397, 23.135], [3.491, 9.699, 23.721], [9.106, 3.924, 21.271], [7.259, 6.997, 20.984], [0.072, 2.592, 22.092], [1.206, 0.872, 18.647], [6.11, 8.13, 22.817], [6.959, 5.969, 23.513], [3.896, 4.301, 21.49], [6.425, 4.367, 21.608], [9.516, 4.306, 16.788], [8.824, 9.502, 23.126], [1.236, 8.339, 22.363], [7.887, 5.859, 16.669], [6.301, 0.79, 18.047], [4.603, 5.935, 16.88], [6.436, 4.219, 19.381], [8.085, 7.603, 22.687], [2.571, 9.859, 19.388], [9.233, 2.651, 23.645], [6.379, 10.382, 15.042], [1.559, 2.727, 23.698], [1.661, 6.153, 23.576], [1.214, 0.735, 22.157], [3.974, 0.446, 17.278], [8.327, 0.541, 18.492], [4.8, 3.022, 15.6], [1.453, 7.499, 16.264], [10.322, 9.831, 21.564], [3.964, 7.771, 21.614], [10.294, 10.355, 19.6], [2.332, 4.127, 19.698], [6.248, 0.038, 23.903], [2.403, 6.962, 14.536], [5.131, 9.334, 20.003], [5.269, 2.571, 19.912], [3.827, 7.629, 17.997], [3.18, 7.977, 19.783], [4.491, 0.796, 19.237], [0.586, 5.72, 14.723], [7.996, 4.295, 23.011], [2.988, 5.163, 15.403], [6.527, 0.92, 21.599], [1.966, 6.458, 20.315], [7.851, 9.308, 19.27], [6.758, 2.734, 23.494], [9.389, 6.027, 23.023], [3.914, 0.922, 21.65], [4.115, 6.009, 23.534], [10.175, 8.906, 16.074], [2.79, 1.118, 23.296], [0.65, 2.642, 20.04], [5.583, 1.228, 16.156], [10.028, 1.91, 17.868], [2.842, 2.136, 19.067], [0.319, 2.206, 12.607], [7.46, 0.757, 13.637], [4.037, 7.451, 15.455], [5.238, 6.132, 19.896], [4.528, 3.744, 13.134], [2.998, 2.939, 14.754], [3.217, 5.858, 12.41], [3.056, 9.117, 16.609], [6.844, 2.355, 12.463], [6.409, 4.017, 14.217], [7.126, 4.662, 11.502], [1.178, 8.364, 11.871], [2.979, 4.904, 17.958], [1.155, 5.022, 16.715], [9.632, 2.299, 15.722], [3.913, 0.952, 14.467], [9.378, 1.076, 13.813], [6.097, 5.588, 15.528], [9.797, 3.781, 13.498]]}, "structure_after_r2SCAN": {"cell_angstrom": [10.5, 10.5, 29.0], "elements": "O O O Si O O O Si Si Si O O O O Si O O O O O O O O O O Si Si O O O Si Si O Si O O Si O O O Si Si Si O Si O O Si O O O O O O O O Si O Si O O Si Si O Si O Si Si O Si O O O Hf O O Hf O O Hf O O O Hf O O Hf Hf Hf O O Hf Hf O O O Hf Hf O O O O O O O Hf O Hf Hf Hf O O O O O O O Hf O O Hf O O Hf O Hf O O O Hf Hf O Hf O O O O O O O O Hf Hf O Zr O O Tm Zr O O O Zr O Tm O Tm O O O Zr Tm O O O O", "tags": "1001110110101101100000101001101011100010000010100111001000101100001101112212211111121222211122112122221221111212122211112211211111112121122221211111111111111111111111", "positions_angstrom": [[9.275, 8.681, 11.469], [8.244, 7.063, 5.097], [1.873, 1.411, 6.916], [10.064, 5.216, 13.719], [10.112, 6.292, 12.449], [5.107, 6.078, 10.508], [1.326, 9.439, 7.185], [6.722, 5.964, 10.653], [9.796, 2.748, 9.515], [7.905, 9.722, 8.392], [2.333, 3.387, 12.836], [9.821, 8.393, 6.375], [7.065, 9.779, 12.332], [6.03, 4.331, 17.478], [4.308, 3.884, 6.305], [8.157, 2.46, 18.955], [1.68, 1.238, 14.268], [9.495, 9.501, 8.722], [7.973, 9.884, 5.181], [5.726, 4.216, 5.582], [7.394, 2.097, 5.449], [3.8, 10.243, 7.41], [2.526, 0.076, 12.105], [7.485, 3.846, 7.498], [7.33, 5.889, 9.171], [7.238, 3.66, 5.886], [0.405, 1.994, 6.665], [0.5, 2.418, 10.466], [5.889, 2.997, 9.879], [1.698, 5.361, 7.652], [2.784, 0.142, 13.771], [2.68, 9.256, 8.033], [3.556, 3.865, 10.527], [3.715, 6.691, 11.012], [8.362, 2.281, 10.21], [7.784, 0.582, 7.511], [1.443, 4.853, 6.121], [3.001, 4.612, 5.611], [2.499, 6.288, 10.041], [8.394, 4.509, 5.107], [8.338, 4.94, 8.356], [3.43, 1.327, 7.306], [1.965, 6.646, 8.591], [0.536, 7.417, 8.648], [7.669, 8.818, 11.246], [4.382, 4.26, 7.909], [9.467, 4.336, 9.323], [0.031, 8.687, 7.778], [7.431, 8.528, 7.354], [2.342, 9.618, 9.617], [3.774, 8.268, 11.343], [7.715, 2.267, 15.15], [0.649, 3.451, 6.028], [0.347, 5.81, 5.318], [7.149, 7.289, 11.422], [4.195, 2.248, 6.218], [9.213, 5.822, 5.633], [9.158, 5.789, 7.26], [3.524, 4.18, 12.115], [9.852, 1.128, 5.785], [1.711, 3.136, 16.019], [2.441, 9.225, 11.185], [8.248, 0.815, 5.958], [3.086, 7.684, 7.972], [8.273, 8.459, 5.938], [10.147, 2.132, 8.061], [10.306, 7.919, 12.456], [4.42, 3.302, 9.266], [3.798, 1.894, 8.778], [7.097, 2.978, 10.963], [10.304, 8.463, 13.982], [7.206, 9.474, 9.809], [9.556, 0.925, 21.432], [5.633, 9.761, 22.132], [9.508, 7.209, 16.626], [4.359, 2.619, 23.33], [5.832, 6.082, 21.82], [8.433, 5.102, 18.584], [9.976, 7.77, 21.029], [9.83, 3.552, 18.805], [2.656, 9.127, 14.304], [6.774, 7.012, 17.364], [8.642, 5.346, 14.476], [3.252, 7.644, 23.076], [1.418, 10.041, 16.808], [1.464, 4.295, 21.637], [5.726, 2.548, 21.79], [8.186, 0.882, 22.968], [0.795, 6.291, 21.62], [9.185, 10.249, 16.516], [0.961, 4.806, 18.631], [6.822, 7.814, 19.162], [3.012, 4.298, 22.939], [3.813, 9.599, 23.525], [9.424, 3.827, 21.086], [7.582, 6.901, 20.786], [0.394, 2.493, 21.896], [1.506, 0.805, 18.454], [6.431, 8.03, 22.621], [7.281, 5.869, 23.317], [4.218, 4.202, 21.294], [6.746, 4.267, 21.413], [9.85, 4.209, 16.645], [9.146, 9.403, 22.93], [1.558, 8.239, 22.167], [8.195, 5.743, 16.531], [6.603, 0.685, 17.934], [4.93, 5.899, 16.716], [6.754, 4.129, 19.198], [8.407, 7.503, 22.491], [2.883, 9.768, 19.152], [9.555, 2.552, 23.449], [6.595, 10.325, 14.973], [1.881, 2.628, 23.502], [1.982, 6.053, 23.381], [1.536, 0.636, 21.961], [4.256, 0.435, 17.111], [8.642, 0.436, 18.343], [5.107, 2.973, 15.44], [1.767, 7.378, 16.183], [10.643, 9.732, 21.368], [4.286, 7.672, 21.418], [10.621, 10.261, 19.409], [2.651, 4.058, 19.537], [6.57, -0.061, 23.707], [2.698, 6.892, 14.414], [5.424, 9.245, 19.836], [5.583, 2.487, 19.717], [4.209, 7.583, 17.845], [3.492, 7.905, 19.607], [4.786, 0.72, 19.088], [0.886, 5.639, 14.575], [8.318, 4.195, 22.815], [3.289, 5.125, 15.284], [6.849, 0.82, 21.403], [2.317, 6.365, 20.154], [8.154, 9.235, 19.17], [7.08, 2.634, 23.298], [9.711, 5.928, 22.827], [4.236, 0.822, 21.454], [4.437, 5.91, 23.339], [10.451, 8.778, 15.964], [3.111, 1.018, 23.1], [0.943, 2.534, 19.838], [5.9, 1.208, 16.083], [10.317, 1.787, 17.662], [3.147, 2.062, 18.915], [0.627, 2.016, 12.468], [7.691, 0.692, 13.568], [4.329, 7.423, 15.291], [5.57, 6.031, 19.701], [4.772, 3.843, 13.025], [3.262, 2.914, 14.708], [3.281, 5.858, 12.375], [3.364, 9.062, 16.495], [6.962, 2.261, 12.398], [6.689, 3.952, 14.093], [7.181, 4.593, 11.446], [1.271, 8.277, 11.79], [3.298, 4.879, 17.828], [1.442, 5.054, 16.629], [10.043, 2.232, 15.513], [4.109, 0.934, 14.251], [9.626, 0.937, 13.617], [6.387, 5.565, 15.354], [10.151, 3.611, 13.454]]}, "notes_on_the_results": {"known_limit": "Where our DFT code holds a lanthanide's 4f shell in the core, it uses pslibrary's PAW files with an added f projector. That projector was set by agreement with VASP, so a repeat in VASP isn't wholly independent. "}, "run_times": ["melt and quench of 2 cells with the learned potential PET-MAD, 64 runs (166 atoms): 2,627 to 6,850 s each on 4 vCPUs (AMD EPYC, Intel Xeon).", "r²SCAN relaxation in our DFT code, 128 runs (166 atoms): 137 to 1,995 s each on 16 vCPUs (AMD EPYC, Intel Xeon).", "HSE06 single point in our DFT code, 4 runs (166 atoms): 693 to 1,357 s each on 16 vCPUs (AMD EPYC, Intel Xeon)."]}